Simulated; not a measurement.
{"formula": "FeV2Se4", "space_group": "Cm", "property": "electric field gradients and quadrupole couplings", "method": {"name": "r²SCAN", "program": "dft", "known_error": "In our tests on 74 crystals, none a known magnet or with a U, 83 quadrupole couplings lay typically 10% from the measured ones, but small ones can be far off, and in four salts with nearly degenerate d orbitals Fe's Mössbauer splittings were mostly 1.6 to 3 times too large."}, "notes": ["The gradients are for atoms at rest. Vzz is the tensor's principal value of largest size. A coupling is the size of eQVzz/h, for the isotope's tabulated quadrupole moment Q (Stone, IAEA, INDC(NDS)-0833, 2021). A site's number counts its element's sites in the structure's order.", "The gradients are those of the magnetic state, whose order, uneven filling of the orbitals or slight distortion can give a site a gradient or an asymmetry that the structure's symmetry forbids. Where it makes a site's atoms differ, the largest is given. An NQR line leaves out the hyperfine field of that order, which would split it.", "The remaining notes are on the crystal's structure and ground state.", "r²SCAN's large moments can open a gap in a chalcogenide or pnictide of Fe, Co or Ni that is really a metal, as FeSe is, though a real gap may also be over twice as wide.", "r²SCAN can choose the wrong magnetic order, or give one to a crystal that really has none."], "caution": "Some of these results are doubtful; see the notes after them.", "values": {"sites": {"Fe": {"Vzz_1e21_V_per_m2": -5.98, "asymmetry": 0.04}, "V1": {"Vzz_1e21_V_per_m2": 2.77, "asymmetry": 0.97, "isotope": "51V", "quadrupole_coupling_size_MHz": 3.49, "highest_NQR_line_MHz": 0.671}, "V2": {"Vzz_1e21_V_per_m2": 1.51, "asymmetry": 0.44, "Vzz_axis": "towards a neighbouring Se", "isotope": "51V", "quadrupole_coupling_size_MHz": 1.9, "highest_NQR_line_MHz": 0.4}, "Se1": {"Vzz_1e21_V_per_m2": 4.13, "asymmetry": 0.86}, "Se2": {"Vzz_1e21_V_per_m2": -2.77, "asymmetry": 0.15}, "Se3": {"Vzz_1e21_V_per_m2": 3.15, "asymmetry": 0.93}, "Se4": {"Vzz_1e21_V_per_m2": -4.3, "asymmetry": 0.22}}}, "structure": {"cell": {"a": 13.192, "b": 3.611, "c": 6.336, "beta": 116.96}, "sites": [["Fe", "2a", 0, 0, 0], ["V", "2a", 0.2584, 0, 0.3253], ["V", "2a", 0.516, 0, 0.6212], ["Se", "2a", 0.1473, 0, 0.8687], ["Se", "2a", 0.3701, 0, 0.7665], ["Se", "2a", 0.6212, 0, 0.3417], ["Se", "2a", 0.8952, 0, 0.3003]], "relaxed_in": "r²SCAN", "starting_structure": "a calculated one from the Materials Project"}, "ground_state": {"method": "r²SCAN", "program": "dft", "energy_above_hull_meV_per_atom": 25, "magnetic_order": "ferrimagnetic"}, "notes_on_the_results": {"notes": ["By Löwdin's projections, V1's d orbitals hold 3.74 electrons, and dxy + dx²−y² − (dxz + dyz)/2 − dz² is +0.23, with z along the axis of Vzz; V2's d orbitals hold 3.78 electrons, and dxy + dx²−y² − (dxz + dyz)/2 − dz² is +0.09, with z along the axis of Vzz. These counts move charge from anions to cations, so they compare only between sites with like neighbours, and to about 0.03 electron. A positive imbalance makes Vzz more positive, but uneven p orbitals, which aren't counted, often outweigh it.", "Where the asymmetry is near 1, Vzz's sign and axis say little."]}, "run_times": {"this_property": ["r²SCAN single point with electric field gradients (7 atoms, 432 k-points, spin-polarised): 49 s on 16 vCPUs (AMD EPYC).", "r²SCAN single point (7 atoms, 432 k-points, spin-polarised): 52 s on 16 vCPUs (AMD EPYC).", "Together these used 27 vCPU-minutes."]}}